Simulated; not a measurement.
{"material": "GaN with Be on 25% of the cation sites and Si on 25% of the cation sites, stress-free", "series": ["GaN with 12 X on cation sites and 12 Si on cation sites, in a cell of 48 formula units, stress-free: the element X changes", "GaN with 12 Be on cation sites and 12 X on cation sites, in a cell of 48 formula units, stress-free: the element X changes", "GaN with n Be on cation sites and n Si on cation sites, in a cell of 48 formula units, stress-free: the number n changes"], "method": "Plane-wave PAW DFT in our DFT code, with static nuclei, in a neutral periodic cell of 48 formula units, Ga24Be12Si12N48. Structures were searched with the learned potential PET-MAD, which also proposed the steps, and relaxed on r²SCAN+rVV10's forces at the k-point (¼, ¼, ¼). Values in r²SCAN, PBEsol and LDA are each relaxed again in that functional, on its own lattice, and HSE06's are single points on the r²SCAN+rVV10 structures. Energies, gaps and charges are taken on four k-points that include Γ, after a search for lower electronic states, which also tries spin in the main method, and in the others if the gap is narrow. A gap is between the last filled and the first empty level there, a defect's included. The smooth cutoff is centred at 570 eV, or 510 eV in HSE06. The cell's size and c/a are free, and it keeps its hexagonal shape. The cations are in one fixed quasi-random arrangement. Coordinations are Hoppe's effective ones, with their weighted bond lengths. The dopants' and vacancies' sites aren't searched again in the reversed state, so it can differ in energy. Uniform reversal is a climbing elastic band on which the columns of atoms along c are held in step. The atoms are otherwise free. A barrier is its top over the starting state. That top wasn't tested for a second unstable direction, so a lower way may lie beside it. The polarisation is half the charge that a reversal moves along c, by Berry phases. Those phases, and the images' and the reversed state's energies, are at (¼, ¼, ¼). The steepest slope is the field along c at which the band's own path would run downhill throughout. Nothing is relaxed in a field, so it only estimates the intrinsic coercive field. Real films switch by nuclei and moving walls, at lower fields. The free path holds no atoms, and its barrier depends on the cell's size. It was searched with PET-MAD, on which its way between the saddles rests. The other methods have only the saddle that is highest in the main one.", "known_errors": ["The checks against measurements give mean differences, for r²SCAN+rVV10 unless another method is named. Our marks were set beforehand. A value's is in brackets, and changes between compositions or stresses have to be within 50% of their size, with 80% going the right way.", "The polarisation, against the remanent one of AlScN, AlBN, AlYN, AlGdN, GaScN and ZnMgO films: 7% off on 15 values (mark 10%); the changes are 37% off; 6 of 6 go the right way. This met our marks.", "The steepest slope of a uniform reversal's energy against its polarisation, in stress-free cells, against alloy films' coercive fields: 4.0 times as large on 9 values (mark 50%). This missed our marks. In clamped AlScN it's 6 times. Films switch by nuclei and moving walls.", "That slope's relative changes, against those of coercive fields: the changes are 39% off; 12 of 14 go the right way. This met our marks.", "Barriers have no measured values. Other dopants weren't checked, nor the effects of vacancies.", "VASP's r²SCAN+rVV10 differs by 1% on 6 barriers (of 228 meV per formula unit on average).", "In undoped crystals, on 24 barriers (of 409 meV per formula unit on average), the differences from the RPA are 3% for r²SCAN+rVV10, 4% for r²SCAN, 8% for PBEsol, 4% for LDA and 2% for HSE06.", "The free path is searched twice, the second time harder, and the lower sound one is kept. ", "Our DFT code warns that the Berry phases' mesh is coarse, but 2×2×4 k-points changed 7 polarisations by 0.2% at most.", "Another quasi-random arrangement of the dopants changed 12 uniform barriers by 4% on average, and 19 meV per formula unit at most."], "starting_state": {"r²SCAN+rVV10": {"a_A": 3.034, "c_A": 4.934, "c_over_a": 1.626, "mean_u": 0.3763, "least_and_most_buckling_of_a_column_A": [0.5, 0.75], "volume_per_cation_site_A3": 19.66, "by_element": {"Ga": {"coordination": 3.9, "bond_A": 1.922, "bader_charge_e": 1.67}, "Be": {"coordination": 3.7, "bond_A": 1.781, "bader_charge_e": 1.73}, "Si": {"coordination": 3.9, "bond_A": 1.759, "bader_charge_e": 3.15}, "N": {"coordination": 3.7, "bond_A": 1.832, "bader_charge_e": -2.06}}}, "gap_eV": {"r²SCAN+rVV10": 3.18, "HSE06": 4.08}}, "uniform_reversal": {"by the layered hexagonal structure": {"motion": "Each buckled layer flattens, and buckles the other way.", "barrier_meV_per_formula_unit": {"r²SCAN+rVV10": 487.5, "r²SCAN": 486.5, "PBEsol": 456.9, "LDA": 471.6, "HSE06": 484.0}, "polarisation_uC_per_cm2": {"r²SCAN+rVV10": 147.1, "r²SCAN": 146.5, "PBEsol": 146.8, "LDA": 149.5}, "steepest_slope_as_a_field_there_and_back_MV_per_cm": {"r²SCAN+rVV10": [42.5, 43.3], "r²SCAN": [42.9, 43.8], "PBEsol": [39.5, 40.7], "LDA": [41.3, 42.4]}, "reversed_state's_energy_meV_per_formula_unit": {"r²SCAN+rVV10": -1.1, "r²SCAN": -2.8, "PBEsol": 0.9, "LDA": 2.2}, "r²SCAN+rVV10": {"anions'_mean_travel_against_the_cations_A": 1.22, "effective_charge_of_an_anion_over_that_travel_e": -2.96, "images": {"charge_switched_uC_per_cm2": [0.0, 5.5, 19.0, 42.0, 72.8, 108.7, 147.7, 186.2, 222.5, 252.8, 275.4, 288.4, 294.2], "energy_meV_per_formula_unit": [0.0, 15.9, 76.6, 195.6, 340.2, 449.3, 487.9, 450.9, 342.0, 198.0, 78.6, 16.8, -1.1], "largest_force_left_eV_per_A": 0.07}}, "top": {"r²SCAN+rVV10": {"a_A": 3.11, "c_A": 4.734, "c_over_a": 1.522, "mean_u": 0.5006, "least_and_most_buckling_of_a_column_A": [-0.03, 0.07], "volume_per_cation_site_A3": 19.82, "by_element": {"Ga": {"coordination": 3.4, "bond_A": 1.899, "bader_charge_e": 1.7}, "Be": {"coordination": 3.1, "bond_A": 1.733, "bader_charge_e": 1.74}, "Si": {"coordination": 3.5, "bond_A": 1.75, "bader_charge_e": 3.13}, "N": {"coordination": 3.2, "bond_A": 1.802, "bader_charge_e": -2.07}}}, "gap_eV": {"r²SCAN+rVV10": 1.83, "HSE06": 2.67}}}}, "lowest_free_path_found": {"search": "PET-MAD relaxed 10 paths, towards 1 reversed state. The one that was kept, by its r²SCAN+rVV10 top, began as the route by the layered hexagonal structure, taken by single columns. It has 16 high summits in PET-MAD, of which r²SCAN+rVV10 refined 2.", "barrier_meV_per_formula_unit": {"r²SCAN+rVV10": 96.1, "r²SCAN": 90.6, "PBEsol": 92.3, "LDA": 98.4, "HSE06": 88.8}, "r²SCAN+rVV10": {"barrier_eV_per_cell": 4.61, "barrier_over_the_lowest_uniform_one": 0.2, "columns_at_the_top": {"under a fifth of the way": 7, "on their way": 1, "over four fifths of the way": 16}}, "top": {"r²SCAN+rVV10": {"a_A": 3.048, "c_A": 5.005, "c_over_a": 1.642, "mean_u": 0.5443, "least_and_most_buckling_of_a_column_A": [-0.75, 0.78], "volume_per_cation_site_A3": 20.14, "by_element": {"Ga": {"coordination": 3.8, "bond_A": 1.916, "bader_charge_e": 1.67}, "Be": {"coordination": 3.4, "bond_A": 1.759, "bader_charge_e": 1.73}, "Si": {"coordination": 3.9, "bond_A": 1.758, "bader_charge_e": 3.16}, "N": {"coordination": 3.6, "bond_A": 1.825, "bader_charge_e": -2.06}}}, "gap_eV": {"r²SCAN+rVV10": 3.01, "HSE06": 3.9}}}, "changes": {"from": "GaN, stress-free", "the barrier to uniform reversal by the layered hexagonal structure, in meV per formula unit": {"r²SCAN+rVV10": -2.7, "r²SCAN": -8.9, "PBEsol": -11.2, "LDA": -15.4, "HSE06": -5.7, "methods_agree_on_the_sign": "yes"}, "the barrier on the lowest free path found, in meV per formula unit": {"r²SCAN+rVV10": -30.1, "r²SCAN": -29.4, "PBEsol": -26.2, "LDA": -28.2, "HSE06": -27.6, "methods_agree_on_the_sign": "yes"}, "the polarisation that reverses by the layered hexagonal structure, in μC/cm²": {"r²SCAN+rVV10": 12.9, "r²SCAN": 13.0, "PBEsol": 13.1, "LDA": 12.9, "methods_agree_on_the_sign": "yes"}}, "r²SCAN+rVV10_structure_at_the_top_by_the_layered_hexagonal_structure": {"cell_A": [[9.329, 0.0, 0.0], [0.0, 10.772, 0.0], [0.0, 0.0, 9.467]], "fractional_positions": {"Ga": "0.0146 0.9937 0.9888; 0.1759 0.2535 0.9835; 0.0167 0.9939 0.4449; 0.1769 0.2505 0.4564; 0.0145 0.1554 0.7205; 0.1681 0.4105 0.7330; 0.0082 0.6765 0.2144; 0.0134 0.5050 0.4519; 0.9954 0.6680 0.7250; 0.3287 0.1565 0.2230; 0.4793 0.4200 0.1989; 0.4867 0.2505 0.4994; 0.4836 0.9154 0.2073; 0.4941 0.9290 0.7316; 0.8344 0.2433 0.9695; 0.6608 0.9978 0.4621; 0.8380 0.2465 0.4611; 0.6644 0.1642 0.7224; 0.8305 0.4125 0.7147; 0.6591 0.4939 0.9585; 0.8315 0.9240 0.1902; 0.6580 0.5014 0.4735; 0.8303 0.7566 0.4673; 0.6695 0.6635 0.7414", "Be": "0.0119 0.1668 0.2131; 0.1699 0.4177 0.2112; 0.1734 0.9126 0.2103; 0.1706 0.9303 0.7313; 0.3308 0.0021 0.9319; 0.3289 0.9965 0.5092; 0.3290 0.1637 0.7167; 0.4953 0.4123 0.7415; 0.3334 0.4981 0.9195; 0.3382 0.6568 0.7521; 0.6585 0.9952 0.9710; 0.8315 0.7577 0.9684", "Si": "0.0110 0.5061 0.9846; 0.1743 0.7538 0.9206; 0.1779 0.7563 0.5212; 0.4896 0.2421 0.9448; 0.4946 0.7575 0.9329; 0.3257 0.6637 0.2023; 0.3378 0.5060 0.5215; 0.4935 0.7527 0.5067; 0.6595 0.1716 0.2101; 0.8338 0.4173 0.2091; 0.6603 0.6661 0.1930; 0.8384 0.9198 0.7459", "N": "0.0135 0.0021 0.2094; 0.1567 0.2627 0.2184; 0.0067 0.1648 0.4790; 0.1824 0.4272 0.4901; 0.0001 0.9815 0.7258; 0.1843 0.2431 0.7224; 0.0065 0.1641 0.9563; 0.1713 0.4335 0.9555; 0.0026 0.4967 0.1979; 0.1823 0.7559 0.2189; 0.0177 0.6778 0.4756; 0.1818 0.9072 0.4955; 0.9931 0.4995 0.7401; 0.1814 0.7403 0.7249; 0.0083 0.6726 0.9645; 0.1822 0.9057 0.9466; 0.3143 0.9882 0.2152; 0.5058 0.2507 0.2073; 0.3363 0.1481 0.4593; 0.4832 0.4239 0.4669; 0.3237 0.0119 0.7260; 0.4900 0.2526 0.7384; 0.3434 0.1570 0.9836; 0.4824 0.4076 0.9686; 0.3128 0.5113 0.2285; 0.4945 0.7331 0.2105; 0.3356 0.6683 0.4848; 0.4876 0.9058 0.4812; 0.3480 0.5045 0.7177; 0.4903 0.7447 0.7318; 0.3359 0.6684 0.9540; 0.5018 0.9129 0.9581; 0.6581 0.0112 0.2230; 0.8257 0.2510 0.2091; 0.6603 0.1728 0.4588; 0.8356 0.4244 0.4256; 0.6800 0.9932 0.7126; 0.8370 0.2464 0.7221; 0.6524 0.1609 0.9752; 0.8446 0.4249 0.9996; 0.6699 0.5071 0.2062; 0.8177 0.7446 0.2200; 0.6483 0.6746 0.4657; 0.8375 0.9231 0.4703; 0.6550 0.4910 0.7267; 0.8294 0.7614 0.7172; 0.6586 0.6765 0.9702; 0.8224 0.9125 0.9668"}}, "run_times": ["one route's r²SCAN+rVV10 relaxations and elastic bands in our DFT code, with starts and steps from PET-MAD (96 atoms): 785 s on 8 vCPUs (AMD EPYC 9755).", "a search for paths with PET-MAD, and its r²SCAN+rVV10 saddles in our DFT code, 2 runs (96 atoms): 2,866 to 7,381 s each on 16 vCPUs (AMD EPYC 9755).", "r²SCAN+rVV10 single points in our DFT code, with a search for lower electronic states and Bader charges (96 atoms): 451 s on 8 vCPUs (AMD EPYC 9755).", "the phases, bands and saddle relaxed again in r²SCAN, in our DFT code, with steps from PET-MAD (96 atoms): 848 s on 8 vCPUs (AMD EPYC 9755).", "r²SCAN single points in our DFT code, with a search for lower electronic states (96 atoms): 124 s on 8 vCPUs (AMD EPYC 9755).", "the phases, bands and saddle relaxed again in PBEsol, in our DFT code, with steps from PET-MAD (96 atoms): 549 s on 8 vCPUs (AMD EPYC 9755).", "PBEsol single points in our DFT code, with a search for lower electronic states (96 atoms): 64 s on 8 vCPUs (AMD EPYC 9755).", "the phases, bands and saddle relaxed again in LDA, in our DFT code, with steps from PET-MAD (96 atoms): 548 s on 8 vCPUs (AMD EPYC 9755).", "LDA single points in our DFT code, with a search for lower electronic states (96 atoms): 60 s on 8 vCPUs (AMD EPYC 9755).", "HSE06 single points in our DFT code, with a search for lower electronic states (96 atoms): 35 s on one H100.", "r²SCAN+rVV10 single points in our DFT code, with a search for lower electronic states and Berry phases (96 atoms): 177 s on 8 vCPUs (AMD EPYC 9755).", "r²SCAN single points in our DFT code, with a search for lower electronic states and Berry phases (96 atoms): 188 s on 8 vCPUs (AMD EPYC 9755).", "PBEsol single points in our DFT code, with a search for lower electronic states and Berry phases (96 atoms): 104 s on 8 vCPUs (AMD EPYC 9755).", "LDA single points in our DFT code, with a search for lower electronic states and Berry phases (96 atoms): 87 s on 8 vCPUs (AMD EPYC 9755)."]}